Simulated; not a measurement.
{"formula": "CsKPo", "space_group": "P4/nmm", "property": "effective masses", "method": {"name": "r²SCAN+rVV10 without spin–orbit coupling or phonons, as the bare bands' conductivity masses, averaged over each edge's carriers at 300 K", "program": "The DFT code and BoltzTraP2 26.3.1", "known_error": "Without spin–orbit coupling, masses in compounds of Tl, Pb, Bi, Po or At can be far off, and in our tests on two lead chalcogenides were about four times the measured ones or more."}, "notes": ["A carrier's mass is the harmonic mean over directions.", "The distance to the next band is the least at one k-point, among the states within 0.1 eV of the edge.", "Spin–orbit coupling on its heavy atoms can change the masses markedly.", "Spin–orbit coupling splits a degenerate valence top, and can make the holes' density-of-states mass lighter.", "The remaining notes are on the crystal's structure and ground state.", "Nearly all the compounds of Po from which the hull is built are copies of like elements' compounds, so a missing competing phase is likelier than usual.", "Without spin–orbit coupling, the gap in r²SCAN+rVV10 of a compound of Pb, Bi or Po can be far wider than the real one, as it is in PbTe and Bi₂Te₃.", "With spin–orbit coupling a gap in r²SCAN+rVV10 is usually too narrow, so it needn't be nearer the real one than the gap without."], "caution": "The crystal's structure or ground state is in some doubt; see the notes after the results.", "values": {"electron_mass_mₑ": 0.24, "electron_masses_by_direction_mₑ": {"in the ab plane": 0.25, "along c": 0.23}, "electron_density_of_states_mass_mₑ": 0.24, "effective_density_of_conduction_states_at_300_K_per_cm3": 2.9e+18, "conduction_bottom_at": "Γ", "distance_to_the_next_conduction_band_eV": 0.96, "hole_mass_mₑ": 2.0, "hole_masses_by_direction_mₑ": {"in the ab plane": 1.4, "along c": 18}, "hole_density_of_states_mass_mₑ": 4.2, "effective_density_of_valence_states_at_300_K_per_cm3": 2.1e+20, "valence_top_at": "Γ", "distance_to_the_next_valence_band_eV": 0.0}, "structure": {"origin_choice": 2, "cell": {"a": 5.623, "c": 9.317}, "sites": [["Cs", "2c", 0.25, 0.25, 0.3553], ["K", "2a", 0.75, 0.25, 0], ["Po", "2c", 0.25, 0.25, 0.7693]], "relaxed_in": "r²SCAN+rVV10", "starting_structure": "a guess, made by putting other elements into another crystal's structure, with its cell estimated from like compounds, by learned potentials and a fit to DFT's volumes"}, "ground_state": {"method": "r²SCAN+rVV10", "program": "dft", "energy_above_hull_meV_per_atom": 22, "magnetic_order": "none"}, "notes_on_the_results": {"notes": ["Two bands meet at the valence top, to within 5 meV.", "The remaining notes are on the crystal's structure and ground state.", "The crystal lies 22 meV per atom above another structure of this formula, one built by analogy with a form of CsKTe, in space group Pnma."]}, "run_times": {"this_property": ["r²SCAN+rVV10 single point with band energies, 2 runs (6 atoms, 36 k-points): 15 s (bands at 1 k-point) and 25 s (bands at 30 k-points) on 4 vCPUs (Intel Xeon).", "r²SCAN+rVV10 single point with band energies, 5 runs (6 atoms, 36 k-points): from 4 s (bands at 90 k-points) to 21 s (bands at 320 k-points) on 16 vCPUs, summing to 52 s.", "BoltzTraP2, band interpolation and Boltzmann transport (6 atoms, 6 bands, 342 irreducible k-points): 9 s on 4 vCPUs (Intel Xeon).", "Together these used 17 vCPU-minutes."]}}